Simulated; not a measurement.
{"formula": "YAgOS", "space_group": "Pcca", "property": "infrared spectrum", "method": {"name": "r²SCAN, from the harmonic vibrations at Γ and the Born charges", "program": "dft", "known_error": "In our tests of r²SCAN on 200 measured infrared and Raman lines of 41 crystals, half of the frequencies were within 1.6% and nine in ten within 7%, soft ones worst, but no intensity was compared with a measurement."}, "notes": ["By symmetry, the optical modes are 4Ag + 6B1g + 6B2g + 8B3g, seen in Raman spectra alone; 5B1u + 5B2u + 7B3u, seen in infrared spectra alone; and 4Au, seen in neither.", "Only a few kinds of bond are examined in naming a mode's motion, so it may also stretch others.", "The lines are at their harmonic, transverse frequencies, and a negative one is imaginary. Stability away from Γ wasn't calculated. Intensities are areas, averaged over directions and for a mole of the formula as it's written. A relative one has the largest as 100, and is null where symmetry forbids the line. Brackets give the direction of the field that is absorbed. Only the main shares of the kinetic energy are given.", "The remaining notes are on the crystal's structure and ground state.", "r²SCAN puts Cu's and Ag's filled d levels too high, so such a compound's gap is typically 0.6 to 1.1 eV too narrow, and can close."], "caution": "Some of these results are doubtful; see the notes after them.", "structure": {"cell": {"a": 5.407, "b": 9.302, "c": 5.518}, "sites": [["Ag", "4d", 0.25, 0, 0.1329], ["Y", "4c", 0, 0.3796, 0.25], ["O", "4e", 0.25, 0.5, 0.001], ["S", "4c", 0, 0.787, 0.25]], "relaxed_in": "r²SCAN", "starting_structure": "a calculated one from the Open Quantum Materials Database"}, "values": {"infrared_active_lines": 17, "strongest_line_cm-1": 374, "its_intensity_km_per_mol": 674, "total_intensity_km_per_mol": 2728, "highest_polar_longitudinal_frequency_cm-1": 585, "lines": [{"frequency_cm-1": -11, "symmetry": "B1u (∥ c)", "relative_intensity": 3, "raman_active": false, "kinetic_energy": "Ag 56%, Y 28%"}, {"frequency_cm-1": 22, "symmetry": "B3u (∥ a)", "relative_intensity": 0, "raman_active": false, "kinetic_energy": "Ag 74%, Y 18%"}, {"frequency_cm-1": 40, "symmetry": "B3g", "relative_intensity": null, "raman_active": true, "kinetic_energy": "Ag 98%"}, {"frequency_cm-1": 45, "symmetry": "Ag", "relative_intensity": null, "raman_active": true, "kinetic_energy": "Ag 100%"}, {"frequency_cm-1": 50, "symmetry": "B2g", "relative_intensity": null, "raman_active": true, "kinetic_energy": "Ag 92%"}, {"frequency_cm-1": 66, "symmetry": "B2u (∥ b)", "relative_intensity": 0, "raman_active": false, "kinetic_energy": "Ag 93%"}, {"frequency_cm-1": 68, "symmetry": "B3g", "relative_intensity": null, "raman_active": true, "kinetic_energy": "Ag 57%, S 42%"}, {"frequency_cm-1": 70, "symmetry": "B3u (∥ a)", "relative_intensity": 7, "raman_active": false, "kinetic_energy": "Ag 50%, Y 29%, S 17%"}, {"frequency_cm-1": 80, "symmetry": "B1u (∥ c)", "relative_intensity": 34, "raman_active": false, "kinetic_energy": "S 76%, Y 23%"}, {"frequency_cm-1": 98, "symmetry": "B2g", "relative_intensity": null, "raman_active": true, "kinetic_energy": "Ag 87%"}, {"frequency_cm-1": 114, "symmetry": "B2u (∥ b)", "relative_intensity": 5, "raman_active": false, "kinetic_energy": "Y 48%, Ag 41%"}, {"frequency_cm-1": 118, "symmetry": "B3g", "relative_intensity": null, "raman_active": true, "kinetic_energy": "S 72%, Ag 20%"}, {"frequency_cm-1": 129, "symmetry": "B3u (∥ a)", "relative_intensity": 8, "raman_active": false, "kinetic_energy": "S 56%, Y 37%"}, {"frequency_cm-1": 146, "symmetry": "B3g", "relative_intensity": null, "raman_active": true, "kinetic_energy": "Y 85%"}, {"frequency_cm-1": 150, "symmetry": "B1g", "relative_intensity": null, "raman_active": true, "kinetic_energy": "S 51%, Y 29%, Ag 20%"}, {"frequency_cm-1": 153, "symmetry": "B3g", "relative_intensity": null, "raman_active": true, "kinetic_energy": "Y 99%"}, {"frequency_cm-1": 155, "symmetry": "B3u (∥ a)", "relative_intensity": 7, "raman_active": false, "kinetic_energy": "Y 60%, S 34%"}, {"frequency_cm-1": 163, "symmetry": "B2g", "relative_intensity": null, "raman_active": true, "kinetic_energy": "Y 98%"}, {"frequency_cm-1": 163, "symmetry": "B1g", "relative_intensity": null, "raman_active": true, "kinetic_energy": "Ag 54%, Y 43%"}, {"frequency_cm-1": 165, "symmetry": "Au", "relative_intensity": null, "raman_active": false, "kinetic_energy": "Ag 51%, Y 46%"}, {"frequency_cm-1": 167, "symmetry": "B1g", "relative_intensity": null, "raman_active": true, "kinetic_energy": "S 52%, Y 27%, Ag 21%"}, {"frequency_cm-1": 167, "symmetry": "Au", "relative_intensity": null, "raman_active": false, "kinetic_energy": "Y 52%, Ag 47%"}, {"frequency_cm-1": 190, "symmetry": "B1g", "relative_intensity": null, "raman_active": true, "kinetic_energy": "S 94%"}, {"frequency_cm-1": 219, "symmetry": "B3u (∥ a)", "relative_intensity": 16, "raman_active": false, "kinetic_energy": "S 73%, Ag 25%"}, {"frequency_cm-1": 230, "symmetry": "B1u (∥ c)", "relative_intensity": 0, "raman_active": false, "kinetic_energy": "S 97%"}, {"frequency_cm-1": 241, "symmetry": "Ag", "relative_intensity": null, "raman_active": true, "kinetic_energy": "Y 92%"}, {"frequency_cm-1": 243, "symmetry": "B3g", "relative_intensity": null, "raman_active": true, "kinetic_energy": "S 76%, Ag 18%"}, {"frequency_cm-1": 258, "symmetry": "Au", "relative_intensity": null, "raman_active": false, "kinetic_energy": "S 96%"}, {"frequency_cm-1": 263, "symmetry": "B1g", "relative_intensity": null, "raman_active": true, "kinetic_energy": "Y 100%"}, {"frequency_cm-1": 263, "symmetry": "B1u (∥ c)", "relative_intensity": 0, "raman_active": false, "kinetic_energy": "Y 97%"}, {"frequency_cm-1": 278, "symmetry": "B2u (∥ b)", "relative_intensity": 45, "raman_active": false, "kinetic_energy": "S 71%, Ag 21%"}, {"frequency_cm-1": 290, "symmetry": "B2g", "relative_intensity": null, "raman_active": true, "kinetic_energy": "S 78%, Ag 21%"}, {"frequency_cm-1": 305, "symmetry": "Ag", "relative_intensity": null, "raman_active": true, "kinetic_energy": "S 92%"}, {"frequency_cm-1": 330, "symmetry": "Ag", "relative_intensity": null, "raman_active": true, "kinetic_energy": "O 100%", "motion": "stretches Y–O"}, {"frequency_cm-1": 334, "symmetry": "B2u (∥ b)", "relative_intensity": 0, "raman_active": false, "kinetic_energy": "O 100%", "motion": "stretches Y–O"}, {"frequency_cm-1": 354, "symmetry": "B3g", "relative_intensity": null, "raman_active": true, "kinetic_energy": "O 91%", "motion": "stretches Y–O"}, {"frequency_cm-1": 355, "symmetry": "B3u (∥ a)", "relative_intensity": 3, "raman_active": false, "kinetic_energy": "O 93%", "motion": "stretches Y–O"}, {"frequency_cm-1": 362, "symmetry": "B2g", "relative_intensity": null, "raman_active": true, "kinetic_energy": "O 100%", "motion": "stretches Y–O"}, {"frequency_cm-1": 373, "symmetry": "B3u (∥ a)", "relative_intensity": 90, "raman_active": false, "kinetic_energy": "O 87%", "motion": "stretches Y–O"}, {"frequency_cm-1": 374, "symmetry": "B1u (∥ c)", "relative_intensity": 100, "raman_active": false, "kinetic_energy": "O 86%", "motion": "stretches Y–O"}, {"frequency_cm-1": 507, "symmetry": "B2u (∥ b)", "relative_intensity": 88, "raman_active": false, "kinetic_energy": "O 84%", "motion": "stretches Y–O"}, {"frequency_cm-1": 520, "symmetry": "B1g", "relative_intensity": null, "raman_active": true, "kinetic_energy": "O 99%", "motion": "stretches Y–O"}, {"frequency_cm-1": 543, "symmetry": "B3g", "relative_intensity": null, "raman_active": true, "kinetic_energy": "O 99%", "motion": "stretches Y–O"}, {"frequency_cm-1": 602, "symmetry": "Au", "relative_intensity": null, "raman_active": false, "kinetic_energy": "O 98%", "motion": "stretches Y–O"}, {"frequency_cm-1": 613, "symmetry": "B2g", "relative_intensity": null, "raman_active": true, "kinetic_energy": "O 98%", "motion": "stretches Y–O"}]}, "ground_state": {"method": "r²SCAN", "program": "dft", "energy_above_hull_meV_per_atom": 52, "magnetic_order": "none"}, "notes_on_the_results": {"notes": ["The second strongest line, at 373 cm⁻¹, is 90% as strong as the strongest, so a small error could make them change places.", "The Born charges, as means over directions and each element's atoms, are 0.87 for Ag, 4.32 for Y, −3.00 for O and −2.19 for S.", "The lowest vibration at Γ, at 11i cm⁻¹, is too near zero to tell whether the crystal would distort."]}, "run_times": {"this_property": ["r²SCAN DFPT Γ-point phonons, permittivity and Born charges with their ground state (16 atoms, 75 k-points, further k-points of its own for the field's response): 1.7 min on 16 vCPUs (Intel Xeon).", "r²SCAN DFPT Γ-point phonons with their ground state (16 atoms, 192 k-points): 2.8 min on 16 vCPUs (Intel Xeon).", "Together these used 71 vCPU-minutes."]}}